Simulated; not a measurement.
{"formula": "Rb3NiO2", "space_group": "P4_2/mnm", "property": "orbital make-up of the electronic states", "method": {"name": "r²SCAN+rVV10, with Löwdin's projections of the states", "program": "our DFT code", "known_error": "In our tests on 61 crystals, our DFT code and VASP agreed within 0.05 eV on a centre and 1 point on a share nine times in ten, but another choice of orbitals often changes a share by 10 to 60% of itself, and typically moves a centre by 0.1 eV, or by 0.3 for an early metal's d and 0.7 for a metal's p."}, "notes": ["Our DFT code projects the states on free atoms' orbitals, made orthogonal by Löwdin's method, and our own script averages over energy, so counts and shares are approximate.", "A shell's centre is the mean energy of the middle 80% of its filled states, over all its element's atoms, and its marks are the means around their 10% and 90% points. Its count includes its share of the bonds, so a formally empty shell has one too.", "What a shell has below the lowest energy that is counted, as in the 2s bands of N, O and F, is left out, so its count can be short.", "Energies are from the valence-band top, and states are counted down to −12 eV, or −17 for Rb 4p. A shell may have gaps between its marks, so its centre is a mean and needn't be a level. Weight in a distant band can pull a mark far out, and the centre too.", "The shares of the highest filled and the lowest empty state are means over any states that are degenerate with them. Those within 0.3 eV can differ, since a flatter band nearby can outweigh that state.", "The rest of the states lies in shells that aren't named, such as most elements' outer s, or in no orbital, as between the atoms. Most metals' empty p shells aren't projected on, so their neighbours' counts and shares take in part of that weight.", "These states are calculated without spin–orbit coupling, which would split Rb 4p.", "The remaining notes are on the crystal's structure and ground state.", "Without a U, the gap in r²SCAN+rVV10 of a compound with moments on an open d shell can be several times too narrow.", "r²SCAN+rVV10 can choose the wrong magnetic order, or give one to a crystal that really has none."], "caution": "The crystal's structure or ground state is in some doubt; see the notes after the results.", "structure": {"cell": {"a": 6.265, "c": 7.146}, "sites": [["Rb", "2a", 0, 0, 0], ["Rb", "4d", 0, 0.5, 0.25], ["Ni", "2b", 0, 0, 0.5], ["O", "4f", 0.3023, 0.3023, 0]], "relaxed_in": "r²SCAN+rVV10", "starting_structure": "a calculated one from the Materials Project"}, "values": {"filled_shells": {"Rb 4p": {"electrons_per_atom": 5.9, "centre_eV": -12.53, "lower_mark_eV": -13.4, "upper_mark_eV": -12.0}, "Ni 3d": {"electrons_per_atom": 8.5, "centre_eV": -1.96, "lower_mark_eV": -4.7, "upper_mark_eV": -0.5}, "O 2p": {"electrons_per_atom": 5.2, "centre_eV": -3.44, "lower_mark_eV": -5.1, "upper_mark_eV": -1.7}}, "shares_within_0.3_eV_of_the_valence_band_top_percent": {"Ni 3d": 66, "O 2p": 30, "the rest": 4}, "shares_within_0.3_eV_of_the_conduction_band_bottom_percent": {"Ni 3d": 74, "O 2p": 20, "the rest": 6}, "shares_of_the_highest_filled_state_percent": {"Ni 3d": 63, "O 2p": 34, "the rest": 3}, "shares_of_the_lowest_empty_state_percent": {"Ni 3d": 70, "O 2p": 15, "the rest": 15}, "other_spins_edge_below_the_valence_band_top_eV": 0.49, "other_spins_edge_above_the_conduction_band_bottom_eV": 0.47, "top_and_bottom_have_opposite_spins": false}, "ground_state": {"method": "r²SCAN+rVV10", "program": "our DFT code", "energy_above_hull_meV_per_atom": 0, "magnetic_order": "ferromagnetic", "kind_of_order_is_decided_in_this_method": false}, "notes_on_the_results": {"notes": ["The highest energy at which Rb 4p holds most of the states is −11.81 eV, and the next band begins 6.25 eV above that.", "The remaining notes are on the crystal's structure and ground state.", "The magnetic order is undecided, since the lowest states are too close to rank with confidence.", "The gap depends on the order: in r²SCAN+rVV10 and on the same k-points, another state, with opposed spins and no net moment, has a gap that is 0.15 eV wider."]}, "run_times": {"this_property": ["Our DFT code, r²SCAN+rVV10 single point with density of states (12 atoms, 100 k-points, 648-point k-mesh for the density of states, spin-polarised): 33 s on 16 vCPUs (AMD EPYC)."]}}